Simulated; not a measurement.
{"material": "amorphous Zn₀.₈Ti₀.₂O₁.₂ on GaN", "family": "amorphous insulators on GaN and silicon carbide", "design": {"channel": "GaN", "host": "Zn", "guest": "Ti", "share": 0.2, "nitrogen": 0}, "what": "one periodic stack of amorphous Zn₀.₈Ti₀.₂O₁.₂ and GaN(0001), with two interfaces", "formula": "Ga120Ti12Zn48H18N120O81", "method": "Quenched from the melt with the learned potential PET-MAD, and partly relaxed in r²SCAN with the channel's inner planes held. The barriers use this stack's line-up, HSE06 edges for the channel, and dielectric-dependent PBE0 edges for the vibrating glass. The channel is two mirrored halves, whose backs are capped with hydrogen and face each other across a gap.", "check_against_measurements": {"summary": "Barriers for holes were compared with 18 photoemission values from three groups, mostly of simple oxides on GaN. A change of insulator within one group's values was 0.63 eV off, against 1.03 eV for predicting no change, but among the metal oxides alone it was hardly better than predicting no change. Barriers for electrons failed the same check (1.6 eV off, no better than no change), and oxynitrides, the interface's own dipole and the other properties are unchecked.", "properties": {"barrier for holes": {"bar": "missed, with an error in a change of 0.63 eV, where 0.5 was allowed and predicting no change gives 1.03", "least_change_taken_as_resolved": "0.65 eV"}}, "failed": {"barrier for electrons": "an error in a change of 1.63 eV, against a bar of 0.50 and 1.60 for predicting no change"}}, "known_limit": "Against 12 measured cases on GaN and SiC, ten of this method's conduction edges were within about 0.8 eV, as often high as low. MgO's was about 3 eV too low, and that of an oxide of Al and Ti 1.5 eV too high. So a change in the barrier for electrons between insulators was no better than predicting none.", "caveats": ["By our own rule, a cell is partly crystallised if its cations' strongest Bragg peak is over half a perfect crystal's. Glassy ones have 0.15 to 0.4 of it, and some lie between.", "The hybrid's gaps of these glasses can miss those of real films by about 2 eV either way. Silica's is 9.9 eV against a measured 8.9 (Afanas'ev and Stesmans, 2000), and MgO's barriers on GaN are 2.3 eV for holes and 0.1 for electrons, against a measured 1.2 and 2.8 (Supardan and colleagues, 2019)."], "against_photoemission": "This very pair wasn't compared. In the check's ZnO on GaN, the barrier for holes is 0.71 eV below one group's measured value. This design may miss by another amount.", "quench_ps": 14.7, "partly_crystallised": false, "strongest_bragg_peak_of_the_cations": 0.316, "barriers_ev": {"electrons": 0.032, "holes": 0.777}, "r2scan_gap_at_one_k_point_ev": 2.071, "largest_force_left_ev_angstrom": 0.085, "structure_from_learned_potential": {"lattice_angstrom": [[9.567, 5.524, 0.0], [-9.567, 5.524, 0.0], [0.0, 0.0, 48.696]], "sites_fractional": [["Ga", 0.9977, 0.4937, 0.5766], ["Ga", 0.1655, 0.8302, 0.5735], ["Ga", 0.9991, 0.997, 0.5752], ["Ga", 0.1664, 0.3309, 0.5748], ["Ga", 0.3352, 0.6652, 0.5756], ["Ga", 0.3321, 0.1664, 0.5755], ["Ga", 0.5026, 0.5031, 0.5762], ["Ga", 0.6685, 0.8346, 0.578], ["Ga", 0.502, 0.9976, 0.5753], ["Ga", 0.6683, 0.3329, 0.5752], ["Ga", 0.8342, 0.6657, 0.5759], ["Ga", 0.8337, 0.168, 0.5772], ["N", 0.1655, 0.6606, 0.5629], ["N", 0.3353, 0.0004, 0.5627], ["N", 0.1657, 0.1638, 0.5622], ["N", 0.3346, 0.4984, 0.5628], ["N", 0.5021, 0.8312, 0.5628], ["N", 0.5008, 0.3345, 0.5634], ["N", 0.6686, 0.6691, 0.5634], ["N", 0.8324, 0.0007, 0.5637], ["N", 0.6681, 0.166, 0.5629], ["N", 0.8347, 0.4995, 0.5629], ["N", 0.9983, 0.8313, 0.562], ["N", 0.999, 0.3302, 0.5626], ["Ga", 0.1663, 0.665, 0.5228], ["Ga", 0.334, 0.0005, 0.5227], ["Ga", 0.1665, 0.1661, 0.5225], ["Ga", 0.3337, 0.4999, 0.5228], ["Ga", 0.5007, 0.8329, 0.5229], ["Ga", 0.5002, 0.3337, 0.523], ["Ga", 0.667, 0.6675, 0.5232], ["Ga", 0.8327, 0.0001, 0.5234], ["Ga", 0.6673, 0.1666, 0.5229], ["Ga", 0.8339, 0.5002, 0.5229], ["Ga", 0.9993, 0.833, 0.5224], ["Ga", 0.9994, 0.3328, 0.5228], ["N", 0.0, 0.5, 0.5097], ["N", 0.1667, 0.8333, 0.5097], ["N", 0.0, 0.0, 0.5097], ["N", 0.1667, 0.3333, 0.5097], ["N", 0.3333, 0.6667, 0.5097], ["N", 0.3333, 0.1667, 0.5097], ["N", 0.5, 0.5, 0.5097], ["N", 0.6667, 0.8333, 0.5097], ["N", 0.5, 0.0, 0.5097], ["N", 0.6667, 0.3333, 0.5097], ["N", 0.8333, 0.6667, 0.5097], ["N", 0.8333, 0.1667, 0.5097], ["Ga", 0.0, 0.5, 0.4695], ["Ga", 0.1667, 0.8333, 0.4695], ["Ga", 0.0, 0.0, 0.4695], ["Ga", 0.1667, 0.3333, 0.4695], ["Ga", 0.3333, 0.6667, 0.4695], ["Ga", 0.3333, 0.1667, 0.4695], ["Ga", 0.5, 0.5, 0.4695], ["Ga", 0.6667, 0.8333, 0.4695], ["Ga", 0.5, 0.0, 0.4695], ["Ga", 0.6667, 0.3333, 0.4695], ["Ga", 0.8333, 0.6667, 0.4695], ["Ga", 0.8333, 0.1667, 0.4695], ["N", 0.1667, 0.6667, 0.4564], ["N", 0.3333, 1.0, 0.4564], ["N", 0.1667, 0.1667, 0.4564], ["N", 0.3333, 0.5, 0.4564], ["N", 0.5, 0.8333, 0.4564], ["N", 0.5, 0.3333, 0.4564], ["N", 0.6667, 0.6667, 0.4564], ["N", 0.8333, 1.0, 0.4564], ["N", 0.6667, 0.1667, 0.4564], ["N", 0.8333, 0.5, 0.4564], ["N", 0.0, 0.8333, 0.4564], ["N", 1.0, 0.3333, 0.4564], ["Ga", 0.1667, 0.6667, 0.4162], ["Ga", 0.3333, 1.0, 0.4162], ["Ga", 0.1667, 0.1667, 0.4162], ["Ga", 0.3333, 0.5, 0.4162], ["Ga", 0.5, 0.8333, 0.4162], ["Ga", 0.5, 0.3333, 0.4162], ["Ga", 0.6667, 0.6667, 0.4162], ["Ga", 0.8333, 1.0, 0.4162], ["Ga", 0.6667, 0.1667, 0.4162], ["Ga", 0.8333, 0.5, 0.4162], ["Ga", 0.0, 0.8333, 0.4162], ["Ga", 1.0, 0.3333, 0.4162], ["N", 0.0, 0.5, 0.403], ["N", 0.1667, 0.8333, 0.403], ["N", 0.0, 0.0, 0.403], ["N", 0.1667, 0.3333, 0.403], ["N", 0.3333, 0.6667, 0.403], ["N", 0.3333, 0.1667, 0.403], ["N", 0.5, 0.5, 0.403], ["N", 0.6667, 0.8333, 0.403], ["N", 0.5, 0.0, 0.403], ["N", 0.6667, 0.3333, 0.403], ["N", 0.8333, 0.6667, 0.403], ["N", 0.8333, 0.1667, 0.403], ["Ga", 0.0, 0.5, 0.3628], ["Ga", 0.1667, 0.8333, 0.3628], ["Ga", 0.0, 0.0, 0.3628], ["Ga", 0.1667, 0.3333, 0.3628], ["Ga", 0.3333, 0.6667, 0.3628], ["Ga", 0.3333, 0.1667, 0.3628], ["Ga", 0.5, 0.5, 0.3628], ["Ga", 0.6667, 0.8333, 0.3628], ["Ga", 0.5, 0.0, 0.3628], ["Ga", 0.6667, 0.3333, 0.3628], ["Ga", 0.8333, 0.6667, 0.3628], ["Ga", 0.8333, 0.1667, 0.3628], ["N", 0.1667, 0.6667, 0.3497], ["N", 0.3333, 1.0, 0.3497], ["N", 0.1667, 0.1667, 0.3497], ["N", 0.3333, 0.5, 0.3497], ["N", 0.5, 0.8333, 0.3497], ["N", 0.5, 0.3333, 0.3497], ["N", 0.6667, 0.6667, 0.3497], ["N", 0.8333, 1.0, 0.3497], ["N", 0.6667, 0.1667, 0.3497], ["N", 0.8333, 0.5, 0.3497], ["N", 0.0, 0.8333, 0.3497], ["N", 1.0, 0.3333, 0.3497], ["H", 0.3333, 1.0, 0.3288], ["H", 0.1667, 0.1667, 0.3288], ["H", 0.3333, 0.5, 0.3288], ["H", 0.5, 0.8333, 0.3288], ["H", 0.6667, 0.6667, 0.3288], ["H", 0.6667, 0.1667, 0.3288], ["H", 0.8333, 0.5, 0.3288], ["H", 0.0, 0.8333, 0.3288], ["H", 1.0, 0.3333, 0.3288], ["Ga", 0.0029, 0.5054, 0.0012], ["Ga", 0.1705, 0.837, 0.0007], ["Ga", 0.0007, 0.9988, 0.001], ["Ga", 0.1699, 0.337, 0.0003], ["Ga", 0.334, 0.6668, 0.9979], ["Ga", 0.3335, 0.1659, 0.0009], ["Ga", 0.5012, 0.4992, 0.9973], ["Ga", 0.6674, 0.8341, 0.9994], ["Ga", 0.5026, 0.0012, 0.0019], ["Ga", 0.6685, 0.3351, 0.9993], ["Ga", 0.8351, 0.6686, 0.9993], ["Ga", 0.8355, 0.1673, 0.0013], ["N", 0.1714, 0.6705, 0.0132], ["N", 0.3364, 0.0014, 0.0142], ["N", 0.1674, 0.168, 0.0131], ["N", 0.3367, 0.5013, 0.0125], ["N", 0.5005, 0.8326, 0.0127], ["N", 0.5013, 0.3346, 0.0125], ["N", 0.6662, 0.6667, 0.0121], ["N", 0.8329, 0.9992, 0.0136], ["N", 0.6694, 0.1687, 0.0133], ["N", 0.8334, 0.5016, 0.0133], ["N", 0.0031, 0.8349, 0.0136], ["N", 0.0015, 0.3359, 0.0134], ["Ga", 0.1681, 0.6674, 0.0532], ["Ga", 0.3335, 0.0001, 0.0538], ["Ga", 0.1669, 0.167, 0.0533], ["Ga", 0.3346, 0.5006, 0.0526], ["Ga", 0.4998, 0.8323, 0.053], ["Ga", 0.5006, 0.3344, 0.0528], ["Ga", 0.6663, 0.6662, 0.0525], ["Ga", 0.8329, 0.9994, 0.0535], ["Ga", 0.6672, 0.1675, 0.0534], ["Ga", 0.8331, 0.5003, 0.0531], ["Ga", 0.0003, 0.8332, 0.0534], ["Ga", 0.0005, 0.3338, 0.0534], ["N", 0.0, 0.5, 0.0665], ["N", 0.1667, 0.8333, 0.0665], ["N", 0.0, 0.0, 0.0665], ["N", 0.1667, 0.3333, 0.0665], ["N", 0.3333, 0.6667, 0.0665], ["N", 0.3333, 0.1667, 0.0665], ["N", 0.5, 0.5, 0.0665], ["N", 0.6667, 0.8333, 0.0665], ["N", 0.5, 0.0, 0.0665], ["N", 0.6667, 0.3333, 0.0665], ["N", 0.8333, 0.6667, 0.0665], ["N", 0.8333, 0.1667, 0.0665], ["Ga", 0.0, 0.5, 0.1067], ["Ga", 0.1667, 0.8333, 0.1067], ["Ga", 0.0, 0.0, 0.1067], ["Ga", 0.1667, 0.3333, 0.1067], ["Ga", 0.3333, 0.6667, 0.1067], ["Ga", 0.3333, 0.1667, 0.1067], ["Ga", 0.5, 0.5, 0.1067], ["Ga", 0.6667, 0.8333, 0.1067], ["Ga", 0.5, 0.0, 0.1067], ["Ga", 0.6667, 0.3333, 0.1067], ["Ga", 0.8333, 0.6667, 0.1067], ["Ga", 0.8333, 0.1667, 0.1067], ["N", 0.1667, 0.6667, 0.1198], ["N", 0.3333, 1.0, 0.1198], ["N", 0.1667, 0.1667, 0.1198], ["N", 0.3333, 0.5, 0.1198], ["N", 0.5, 0.8333, 0.1198], ["N", 0.5, 0.3333, 0.1198], ["N", 0.6667, 0.6667, 0.1198], ["N", 0.8333, 1.0, 0.1198], ["N", 0.6667, 0.1667, 0.1198], ["N", 0.8333, 0.5, 0.1198], ["N", 0.0, 0.8333, 0.1198], ["N", 1.0, 0.3333, 0.1198], ["Ga", 0.1667, 0.6667, 0.16], ["Ga", 0.3333, 1.0, 0.16], ["Ga", 0.1667, 0.1667, 0.16], ["Ga", 0.3333, 0.5, 0.16], ["Ga", 0.5, 0.8333, 0.16], ["Ga", 0.5, 0.3333, 0.16], ["Ga", 0.6667, 0.6667, 0.16], ["Ga", 0.8333, 1.0, 0.16], ["Ga", 0.6667, 0.1667, 0.16], ["Ga", 0.8333, 0.5, 0.16], ["Ga", 0.0, 0.8333, 0.16], ["Ga", 1.0, 0.3333, 0.16], ["N", 0.0, 0.5, 0.1731], ["N", 0.1667, 0.8333, 0.1731], ["N", 0.0, 0.0, 0.1731], ["N", 0.1667, 0.3333, 0.1731], ["N", 0.3333, 0.6667, 0.1731], ["N", 0.3333, 0.1667, 0.1731], ["N", 0.5, 0.5, 0.1731], ["N", 0.6667, 0.8333, 0.1731], ["N", 0.5, 0.0, 0.1731], ["N", 0.6667, 0.3333, 0.1731], ["N", 0.8333, 0.6667, 0.1731], ["N", 0.8333, 0.1667, 0.1731], ["Ga", 0.0, 0.5, 0.2133], ["Ga", 0.1667, 0.8333, 0.2133], ["Ga", 0.0, 0.0, 0.2133], ["Ga", 0.1667, 0.3333, 0.2133], ["Ga", 0.3333, 0.6667, 0.2133], ["Ga", 0.3333, 0.1667, 0.2133], ["Ga", 0.5, 0.5, 0.2133], ["Ga", 0.6667, 0.8333, 0.2133], ["Ga", 0.5, 0.0, 0.2133], ["Ga", 0.6667, 0.3333, 0.2133], ["Ga", 0.8333, 0.6667, 0.2133], ["Ga", 0.8333, 0.1667, 0.2133], ["N", 0.1667, 0.6667, 0.2265], ["N", 0.3333, 1.0, 0.2265], ["N", 0.1667, 0.1667, 0.2265], ["N", 0.3333, 0.5, 0.2265], ["N", 0.5, 0.8333, 0.2265], ["N", 0.5, 0.3333, 0.2265], ["N", 0.6667, 0.6667, 0.2265], ["N", 0.8333, 1.0, 0.2265], ["N", 0.6667, 0.1667, 0.2265], ["N", 0.8333, 0.5, 0.2265], ["N", 0.0, 0.8333, 0.2265], ["N", 1.0, 0.3333, 0.2265], ["H", 0.3333, 1.0, 0.2474], ["H", 0.1667, 0.1667, 0.2474], ["H", 0.3333, 0.5, 0.2474], ["H", 0.5, 0.8333, 0.2474], ["H", 0.6667, 0.6667, 0.2474], ["H", 0.6667, 0.1667, 0.2474], ["H", 0.8333, 0.5, 0.2474], ["H", 0.0, 0.8333, 0.2474], ["H", 1.0, 0.3333, 0.2474], ["Zn", 0.6354, 0.1685, 0.7326], ["O", 0.515, 0.7568, 0.9086], ["O", 0.3324, 0.6489, 0.9605], ["O", 0.7955, 0.1549, 0.7234], ["Zn", 0.0283, 0.9702, 0.6886], ["Zn", 0.8508, 0.8253, 0.6345], ["O", 0.0277, 0.1446, 0.9131], ["O", 0.3283, 0.8909, 0.9145], ["Ti", 0.5114, 0.3555, 0.6955], ["O", 0.8576, 0.6939, 0.9624], ["Ti", 0.1473, 0.4616, 0.7763], ["O", 0.2007, 0.5155, 0.8116], ["Zn", 0.4075, 0.7831, 0.7027], ["O", 0.4637, 0.9366, 0.8118], ["O", 0.1776, 0.0548, 0.7161], ["O", 0.9838, 0.6721, 0.9078], ["Zn", 0.6907, 0.9022, 0.8127], ["O", 0.1571, 0.6582, 0.6537], ["O", 0.6756, 0.8413, 0.6167], ["O", 0.9877, 0.0068, 0.963], ["Zn", 0.9499, 0.4973, 0.8938], ["Zn", 0.0166, 0.6903, 0.946], ["Ti", 0.3064, 0.0053, 0.7378], ["Zn", 0.9768, 0.8306, 0.8931], ["Zn", 0.8208, 0.4413, 0.8401], ["O", 0.2724, 0.4393, 0.6587], ["Zn", 0.9238, 0.2158, 0.8943], ["O", 0.9775, 0.2513, 0.8563], ["O", 0.913, 0.7686, 0.774], ["O", 0.7423, 0.7218, 0.6675], ["O", 0.5035, 0.4918, 0.959], ["O", 0.6738, 0.9701, 0.8503], ["O", 0.82, 0.4868, 0.656], ["O", 0.6563, 0.2755, 0.7654], ["O", 0.3427, 0.6679, 0.6138], ["Zn", 0.3223, 0.8254, 0.6292], ["O", 0.7482, 0.9961, 0.6737], ["O", 0.709, 0.0754, 0.9064], ["Zn", 0.6169, 0.1911, 0.8954], ["O", 0.665, 0.8389, 0.9605], ["Zn", 0.142, 0.6871, 0.7305], ["O", 0.382, 0.6915, 0.7727], ["O", 0.1576, 0.8213, 0.6107], ["O", 0.5662, 0.499, 0.7766], ["O", 0.3301, 0.1734, 0.7563], ["Zn", 0.6989, 0.9018, 0.8922], ["Ti", 0.6931, 0.8286, 0.6912], ["O", 0.468, 0.0065, 0.7519], ["O", 0.17, 0.8522, 0.7545], ["Zn", 0.6634, 0.4945, 0.6334], ["Zn", 0.8296, 0.375, 0.7856], ["Zn", 0.8368, 0.3516, 0.9474], ["O", 0.3231, 0.8997, 0.7051], ["O", 0.9354, 0.3287, 0.672], ["O", 0.0222, 0.1238, 0.6667], ["O", 0.6619, 0.499, 0.7074], ["O", 0.968, 0.319, 0.7775], ["Zn", 0.4889, 0.1559, 0.6293], ["O", 0.2337, 0.5978, 0.7094], ["Zn", 0.4839, 0.6056, 0.7841], ["Zn", 0.3453, 0.3488, 0.6317], ["O", 0.8395, 0.1642, 0.9623], ["Zn", 0.1672, 0.8176, 0.6772], ["O", 0.6521, 0.174, 0.6567], ["O", 0.2336, 0.3754, 0.7603], ["O", 0.6678, 0.3264, 0.6133], ["Zn", 0.5075, 0.6763, 0.6342], ["O", 0.008, 0.521, 0.9636], ["Zn", 0.1552, 0.4985, 0.9429], ["Ti", 0.4903, 0.943, 0.8483], ["Ti", 0.3469, 0.7427, 0.9004], ["O", 0.0253, 0.0895, 0.7594], ["Ti", 0.8064, 0.329, 0.6414], ["O", 0.3269, 0.1705, 0.6139], ["O", 0.7022, 0.0056, 0.7796], ["O", 0.5035, 0.1922, 0.7094], ["Zn", 0.1699, 0.9877, 0.63], ["Zn", 0.8737, 0.1346, 0.7599], ["O", 0.0359, 0.8619, 0.6585], ["Zn", 0.3071, 0.7428, 0.8033], ["Zn", 0.4705, 0.0651, 0.6803], ["O", 0.9593, 0.3652, 0.9193], ["O", 0.4502, 0.1642, 0.9163], ["O", 0.5021, 0.0013, 0.9628], ["O", 0.6701, 0.331, 0.9613], ["Zn", 0.0645, 0.5255, 0.6846], ["O", 0.1404, 0.9142, 0.8707], ["O", 0.5098, 0.5156, 0.6147], ["Zn", 0.8284, 0.8281, 0.9439], ["Zn", 0.4999, 0.3213, 0.9458], ["Ti", 0.3549, 0.0015, 0.9459], ["O", 0.1908, 0.8573, 0.9625], ["O", 0.334, 0.9829, 0.6525], ["Zn", 0.6734, 0.0092, 0.6344], ["Ti", 0.0326, 0.7054, 0.785], ["Zn", 0.665, 0.0063, 0.9443], ["O", 0.0632, 0.238, 0.7138], ["O", 0.9976, 0.9931, 0.6133], ["Zn", 0.9994, 0.6513, 0.6306], ["O", 0.8596, 0.8865, 0.7122], ["O", 0.2132, 0.5751, 0.9058], ["Ti", 0.1845, 0.2083, 0.7413], ["Ti", 0.9022, 0.1731, 0.6927], ["O", 0.1524, 0.3303, 0.962], ["O", 0.3424, 0.1503, 0.9632], ["Zn", 0.944, 0.898, 0.7467], ["O", 0.0106, 0.6591, 0.7011], ["Zn", 0.5972, 0.1086, 0.791], ["O", 0.4992, 0.3464, 0.6579], ["O", 0.354, 0.3641, 0.7076], ["Zn", 0.0858, 0.432, 0.8429], ["O", 0.8336, 0.6587, 0.6141], ["O", 0.0768, 0.5855, 0.7652], ["O", 0.4808, 0.0817, 0.8638], ["O", 0.7285, 0.2552, 0.818], ["O", 0.5068, 0.9919, 0.6132], ["Zn", 0.3597, 0.5381, 0.693], ["Zn", 0.1748, 0.5026, 0.632], ["O", 0.7668, 0.3388, 0.8748], ["Zn", 0.7885, 0.186, 0.8475], ["O", 0.5776, 0.8181, 0.7215], ["Zn", 0.536, 0.8684, 0.757], ["Zn", 0.5098, 0.3213, 0.7663], ["O", 0.8664, 0.5526, 0.8038], ["Zn", 0.7396, 0.6314, 0.7935], ["Zn", 0.1917, 0.2743, 0.6817], ["O", 0.1641, 0.3272, 0.6125], ["O", 0.9831, 0.4694, 0.6148], ["Zn", 0.0026, 0.1617, 0.6284], ["Zn", 0.3145, 0.0321, 0.8874], ["Zn", 0.8302, 0.6231, 0.688], ["Ti", 0.0081, 0.1673, 0.9472], ["O", 0.1545, 0.7766, 0.8125], ["O", 0.837, 0.1751, 0.6163], ["O", 0.3422, 0.7792, 0.8619], ["O", 0.643, 0.7191, 0.8092], ["O", 0.4971, 0.7177, 0.6731], ["O", 0.0171, 0.555, 0.8547], ["Zn", 0.4996, 0.6573, 0.9448], ["O", 0.8224, 0.8421, 0.9047], ["Zn", 0.1329, 0.755, 0.8541]]}, "structure_after_r2scan": {"lattice_angstrom": [[9.567, 5.524, 0.0], [-9.567, 5.524, 0.0], [0.0, 0.0, 48.696]], "sites_fractional": [["Ga", 0.9967, 0.4937, 0.5769], ["Ga", 0.1643, 0.8303, 0.5738], ["Ga", 0.9982, 0.9972, 0.5754], ["Ga", 0.1654, 0.331, 0.5749], ["Ga", 0.3342, 0.6654, 0.5758], ["Ga", 0.331, 0.1667, 0.5758], ["Ga", 0.5015, 0.5032, 0.5763], ["Ga", 0.6678, 0.8347, 0.578], ["Ga", 0.5009, 0.9973, 0.5756], ["Ga", 0.6671, 0.3328, 0.5755], ["Ga", 0.8331, 0.6657, 0.5762], ["Ga", 0.8327, 0.1682, 0.5774], ["N", 0.1646, 0.661, 0.563], ["N", 0.3344, 0.0005, 0.563], ["N", 0.1648, 0.1639, 0.5624], ["N", 0.3336, 0.4987, 0.5629], ["N", 0.5014, 0.8312, 0.563], ["N", 0.4998, 0.3346, 0.5635], ["N", 0.6679, 0.6692, 0.5635], ["N", 0.8318, 0.0011, 0.5638], ["N", 0.667, 0.1659, 0.5631], ["N", 0.8337, 0.4994, 0.563], ["N", 0.9973, 0.8314, 0.5621], ["N", 0.998, 0.3304, 0.5628], ["Ga", 0.1662, 0.6651, 0.5229], ["Ga", 0.334, 0.0006, 0.5228], ["Ga", 0.1664, 0.1662, 0.5226], ["Ga", 0.3336, 0.5, 0.5229], ["Ga", 0.5007, 0.833, 0.523], ["Ga", 0.5, 0.3338, 0.5231], ["Ga", 0.667, 0.6676, 0.5233], ["Ga", 0.8326, 0.0002, 0.5234], ["Ga", 0.6672, 0.1666, 0.523], ["Ga", 0.8339, 0.5003, 0.523], ["Ga", 0.9991, 0.833, 0.5225], ["Ga", 0.9993, 0.3328, 0.5229], ["N", 0.0, 0.5, 0.5097], ["N", 0.1667, 0.8333, 0.5097], ["N", 0.0, 0.0, 0.5097], ["N", 0.1667, 0.3333, 0.5097], ["N", 0.3333, 0.6667, 0.5097], ["N", 0.3333, 0.1667, 0.5097], ["N", 0.5, 0.5, 0.5097], ["N", 0.6667, 0.8333, 0.5097], ["N", 0.5, 0.0, 0.5097], ["N", 0.6667, 0.3333, 0.5097], ["N", 0.8333, 0.6667, 0.5097], ["N", 0.8333, 0.1667, 0.5097], ["Ga", 0.0, 0.5, 0.4695], ["Ga", 0.1667, 0.8333, 0.4695], ["Ga", 0.0, 0.0, 0.4695], ["Ga", 0.1667, 0.3333, 0.4695], ["Ga", 0.3333, 0.6667, 0.4695], ["Ga", 0.3333, 0.1667, 0.4695], ["Ga", 0.5, 0.5, 0.4695], ["Ga", 0.6667, 0.8333, 0.4695], ["Ga", 0.5, 0.0, 0.4695], ["Ga", 0.6667, 0.3333, 0.4695], ["Ga", 0.8333, 0.6667, 0.4695], ["Ga", 0.8333, 0.1667, 0.4695], ["N", 0.1667, 0.6667, 0.4564], ["N", 0.3333, 1.0, 0.4564], ["N", 0.1667, 0.1667, 0.4564], ["N", 0.3333, 0.5, 0.4564], ["N", 0.5, 0.8333, 0.4564], ["N", 0.5, 0.3333, 0.4564], ["N", 0.6667, 0.6667, 0.4564], ["N", 0.8333, 1.0, 0.4564], ["N", 0.6667, 0.1667, 0.4564], ["N", 0.8333, 0.5, 0.4564], ["N", 0.0, 0.8333, 0.4564], ["N", 1.0, 0.3333, 0.4564], ["Ga", 0.1667, 0.6667, 0.4162], ["Ga", 0.3333, 1.0, 0.4162], ["Ga", 0.1667, 0.1667, 0.4162], ["Ga", 0.3333, 0.5, 0.4162], ["Ga", 0.5, 0.8333, 0.4162], ["Ga", 0.5, 0.3333, 0.4162], ["Ga", 0.6667, 0.6667, 0.4162], ["Ga", 0.8333, 1.0, 0.4162], ["Ga", 0.6667, 0.1667, 0.4162], ["Ga", 0.8333, 0.5, 0.4162], ["Ga", 0.0, 0.8333, 0.4162], ["Ga", 1.0, 0.3333, 0.4162], ["N", 0.0, 0.5, 0.403], ["N", 0.1667, 0.8333, 0.403], ["N", 0.0, 0.0, 0.403], ["N", 0.1667, 0.3333, 0.403], ["N", 0.3333, 0.6667, 0.403], ["N", 0.3333, 0.1667, 0.403], ["N", 0.5, 0.5, 0.403], ["N", 0.6667, 0.8333, 0.403], ["N", 0.5, 0.0, 0.403], ["N", 0.6667, 0.3333, 0.403], ["N", 0.8333, 0.6667, 0.403], ["N", 0.8333, 0.1667, 0.403], ["Ga", 0.0, 0.5, 0.3628], ["Ga", 0.1667, 0.8333, 0.3628], ["Ga", 0.0, 0.0, 0.3628], ["Ga", 0.1667, 0.3333, 0.3628], ["Ga", 0.3333, 0.6667, 0.3628], ["Ga", 0.3333, 0.1667, 0.3628], ["Ga", 0.5, 0.5, 0.3628], ["Ga", 0.6667, 0.8333, 0.3628], ["Ga", 0.5, 0.0, 0.3628], ["Ga", 0.6667, 0.3333, 0.3628], ["Ga", 0.8333, 0.6667, 0.3628], ["Ga", 0.8333, 0.1667, 0.3628], ["N", 0.1667, 0.6667, 0.3497], ["N", 0.3333, 1.0, 0.3497], ["N", 0.1667, 0.1667, 0.3497], ["N", 0.3333, 0.5, 0.3497], ["N", 0.5, 0.8333, 0.3497], ["N", 0.5, 0.3333, 0.3497], ["N", 0.6667, 0.6667, 0.3497], ["N", 0.8333, 1.0, 0.3497], ["N", 0.6667, 0.1667, 0.3497], ["N", 0.8333, 0.5, 0.3497], ["N", 0.0, 0.8333, 0.3497], ["N", 1.0, 0.3333, 0.3497], ["H", 0.3333, 1.0, 0.3288], ["H", 0.1667, 0.1667, 0.3288], ["H", 0.3333, 0.5, 0.3288], ["H", 0.5, 0.8333, 0.3288], ["H", 0.6667, 0.6667, 0.3288], ["H", 0.6667, 0.1667, 0.3288], ["H", 0.8333, 0.5, 0.3288], ["H", 0.0, 0.8333, 0.3288], ["H", 1.0, 0.3333, 0.3288], ["Ga", 0.0019, 0.5055, 0.0013], ["Ga", 0.1699, 0.8369, 0.0007], ["Ga", 0.9998, 0.9986, 0.001], ["Ga", 0.1688, 0.3368, 0.0003], ["Ga", 0.3329, 0.6661, 0.9982], ["Ga", 0.3329, 0.1656, 0.0011], ["Ga", 0.5003, 0.4991, 0.9975], ["Ga", 0.6666, 0.8341, 0.9995], ["Ga", 0.5016, 0.0008, 0.0019], ["Ga", 0.6673, 0.335, 0.9995], ["Ga", 0.8341, 0.6686, 0.9994], ["Ga", 0.8346, 0.1673, 0.0014], ["N", 0.1707, 0.6706, 0.0133], ["N", 0.3359, 0.0013, 0.0143], ["N", 0.1666, 0.1679, 0.0131], ["N", 0.3358, 0.5008, 0.0126], ["N", 0.4997, 0.8324, 0.0128], ["N", 0.5005, 0.3346, 0.0126], ["N", 0.6654, 0.6667, 0.0122], ["N", 0.8324, 0.9994, 0.0136], ["N", 0.6685, 0.1685, 0.0133], ["N", 0.8325, 0.5018, 0.0133], ["N", 0.0026, 0.8349, 0.0136], ["N", 0.0009, 0.3359, 0.0134], ["Ga", 0.168, 0.6675, 0.0532], ["Ga", 0.3334, 1.0, 0.0538], ["Ga", 0.1667, 0.1671, 0.0533], ["Ga", 0.3344, 0.5005, 0.0527], ["Ga", 0.4997, 0.8324, 0.053], ["Ga", 0.5005, 0.3344, 0.0528], ["Ga", 0.6662, 0.6663, 0.0525], ["Ga", 0.8327, 0.9994, 0.0535], ["Ga", 0.667, 0.1674, 0.0534], ["Ga", 0.833, 0.5004, 0.0532], ["Ga", 0.0002, 0.8332, 0.0534], ["Ga", 0.0004, 0.3339, 0.0534], ["N", 0.0, 0.5, 0.0665], ["N", 0.1667, 0.8333, 0.0665], ["N", 0.0, 0.0, 0.0665], ["N", 0.1667, 0.3333, 0.0665], ["N", 0.3333, 0.6667, 0.0665], ["N", 0.3333, 0.1667, 0.0665], ["N", 0.5, 0.5, 0.0665], ["N", 0.6667, 0.8333, 0.0665], ["N", 0.5, 0.0, 0.0665], ["N", 0.6667, 0.3333, 0.0665], ["N", 0.8333, 0.6667, 0.0665], ["N", 0.8333, 0.1667, 0.0665], ["Ga", 0.0, 0.5, 0.1067], ["Ga", 0.1667, 0.8333, 0.1067], ["Ga", 0.0, 0.0, 0.1067], ["Ga", 0.1667, 0.3333, 0.1067], ["Ga", 0.3333, 0.6667, 0.1067], ["Ga", 0.3333, 0.1667, 0.1067], ["Ga", 0.5, 0.5, 0.1067], ["Ga", 0.6667, 0.8333, 0.1067], ["Ga", 0.5, 0.0, 0.1067], ["Ga", 0.6667, 0.3333, 0.1067], ["Ga", 0.8333, 0.6667, 0.1067], ["Ga", 0.8333, 0.1667, 0.1067], ["N", 0.1667, 0.6667, 0.1198], ["N", 0.3333, 1.0, 0.1198], ["N", 0.1667, 0.1667, 0.1198], ["N", 0.3333, 0.5, 0.1198], ["N", 0.5, 0.8333, 0.1198], ["N", 0.5, 0.3333, 0.1198], ["N", 0.6667, 0.6667, 0.1198], ["N", 0.8333, 1.0, 0.1198], ["N", 0.6667, 0.1667, 0.1198], ["N", 0.8333, 0.5, 0.1198], ["N", 0.0, 0.8333, 0.1198], ["N", 1.0, 0.3333, 0.1198], ["Ga", 0.1667, 0.6667, 0.16], ["Ga", 0.3333, 1.0, 0.16], ["Ga", 0.1667, 0.1667, 0.16], ["Ga", 0.3333, 0.5, 0.16], ["Ga", 0.5, 0.8333, 0.16], ["Ga", 0.5, 0.3333, 0.16], ["Ga", 0.6667, 0.6667, 0.16], ["Ga", 0.8333, 1.0, 0.16], ["Ga", 0.6667, 0.1667, 0.16], ["Ga", 0.8333, 0.5, 0.16], ["Ga", 0.0, 0.8333, 0.16], ["Ga", 1.0, 0.3333, 0.16], ["N", 0.0, 0.5, 0.1731], ["N", 0.1667, 0.8333, 0.1731], ["N", 0.0, 0.0, 0.1731], ["N", 0.1667, 0.3333, 0.1731], ["N", 0.3333, 0.6667, 0.1731], ["N", 0.3333, 0.1667, 0.1731], ["N", 0.5, 0.5, 0.1731], ["N", 0.6667, 0.8333, 0.1731], ["N", 0.5, 0.0, 0.1731], ["N", 0.6667, 0.3333, 0.1731], ["N", 0.8333, 0.6667, 0.1731], ["N", 0.8333, 0.1667, 0.1731], ["Ga", 0.0, 0.5, 0.2133], ["Ga", 0.1667, 0.8333, 0.2133], ["Ga", 0.0, 0.0, 0.2133], ["Ga", 0.1667, 0.3333, 0.2133], ["Ga", 0.3333, 0.6667, 0.2133], ["Ga", 0.3333, 0.1667, 0.2133], ["Ga", 0.5, 0.5, 0.2133], ["Ga", 0.6667, 0.8333, 0.2133], ["Ga", 0.5, 0.0, 0.2133], ["Ga", 0.6667, 0.3333, 0.2133], ["Ga", 0.8333, 0.6667, 0.2133], ["Ga", 0.8333, 0.1667, 0.2133], ["N", 0.1667, 0.6667, 0.2265], ["N", 0.3333, 1.0, 0.2265], ["N", 0.1667, 0.1667, 0.2265], ["N", 0.3333, 0.5, 0.2265], ["N", 0.5, 0.8333, 0.2265], ["N", 0.5, 0.3333, 0.2265], ["N", 0.6667, 0.6667, 0.2265], ["N", 0.8333, 1.0, 0.2265], ["N", 0.6667, 0.1667, 0.2265], ["N", 0.8333, 0.5, 0.2265], ["N", 0.0, 0.8333, 0.2265], ["N", 1.0, 0.3333, 0.2265], ["H", 0.3333, 1.0, 0.2474], ["H", 0.1667, 0.1667, 0.2474], ["H", 0.3333, 0.5, 0.2474], ["H", 0.5, 0.8333, 0.2474], ["H", 0.6667, 0.6667, 0.2474], ["H", 0.6667, 0.1667, 0.2474], ["H", 0.8333, 0.5, 0.2474], ["H", 0.0, 0.8333, 0.2474], ["H", 1.0, 0.3333, 0.2474], ["Zn", 0.6297, 0.1694, 0.7326], ["O", 0.5119, 0.7575, 0.9089], ["O", 0.3287, 0.6465, 0.9608], ["O", 0.7907, 0.1563, 0.7237], ["Zn", 0.021, 0.9693, 0.6886], ["Zn", 0.8479, 0.8251, 0.6348], ["O", 0.0222, 0.1444, 0.9131], ["O", 0.3274, 0.8912, 0.9143], ["Ti", 0.5064, 0.3591, 0.6958], ["O", 0.8548, 0.6935, 0.9625], ["Ti", 0.1385, 0.4578, 0.7769], ["O", 0.1961, 0.5161, 0.8118], ["Zn", 0.4027, 0.7854, 0.7025], ["O", 0.4552, 0.9355, 0.8118], ["O", 0.1681, 0.0506, 0.7167], ["O", 0.9798, 0.6746, 0.9079], ["Zn", 0.6831, 0.9019, 0.8125], ["O", 0.1543, 0.6596, 0.654], ["O", 0.6749, 0.8418, 0.6169], ["O", 0.985, 0.0059, 0.9631], ["Zn", 0.9418, 0.4984, 0.8937], ["Zn", 0.0148, 0.6912, 0.946], ["Ti", 0.2984, 0.0037, 0.7381], ["Zn", 0.9728, 0.8328, 0.8929], ["Zn", 0.8134, 0.4404, 0.8402], ["O", 0.2665, 0.4392, 0.6591], ["Zn", 0.9195, 0.2176, 0.8946], ["O", 0.9703, 0.2515, 0.8565], ["O", 0.9057, 0.768, 0.7744], ["O", 0.7399, 0.7244, 0.6681], ["O", 0.5005, 0.4917, 0.9591], ["O", 0.6675, 0.9683, 0.8506], ["O", 0.8161, 0.4862, 0.6565], ["O", 0.6497, 0.2762, 0.7654], ["O", 0.3397, 0.6681, 0.6141], ["Zn", 0.3191, 0.8256, 0.6296], ["O", 0.7429, 0.9982, 0.6739], ["O", 0.7051, 0.0761, 0.9065], ["Zn", 0.6118, 0.1906, 0.8953], ["O", 0.6627, 0.8385, 0.9607], ["Zn", 0.1353, 0.6838, 0.7311], ["O", 0.3776, 0.6924, 0.773], ["O", 0.1548, 0.8217, 0.6111], ["O", 0.5562, 0.4948, 0.778], ["O", 0.3214, 0.1702, 0.7566], ["Zn", 0.6939, 0.9019, 0.8916], ["Ti", 0.6883, 0.8298, 0.6914], ["O", 0.4618, 0.0074, 0.7522], ["O", 0.163, 0.849, 0.7547], ["Zn", 0.6598, 0.4937, 0.6335], ["Zn", 0.8203, 0.3726, 0.7862], ["Zn", 0.8328, 0.3513, 0.9474], ["O", 0.3191, 0.9026, 0.7052], ["O", 0.9308, 0.3283, 0.6724], ["O", 0.0176, 0.1239, 0.6671], ["O", 0.6559, 0.5039, 0.7079], ["O", 0.9595, 0.3163, 0.7789], ["Zn", 0.4863, 0.1549, 0.6292], ["O", 0.2303, 0.5993, 0.7098], ["Zn", 0.4754, 0.6035, 0.7847], ["Zn", 0.3426, 0.3506, 0.6322], ["O", 0.8372, 0.1636, 0.9624], ["Zn", 0.1622, 0.8164, 0.6778], ["O", 0.6478, 0.1757, 0.6571], ["O", 0.2249, 0.3719, 0.761], ["O", 0.6648, 0.3262, 0.6136], ["Zn", 0.5058, 0.6785, 0.6342], ["O", 0.0049, 0.5211, 0.9637], ["Zn", 0.1507, 0.4972, 0.9429], ["Ti", 0.4844, 0.9419, 0.8482], ["Ti", 0.3444, 0.7423, 0.9002], ["O", 0.0177, 0.0879, 0.7602], ["Ti", 0.8026, 0.3284, 0.6418], ["O", 0.325, 0.1714, 0.6142], ["O", 0.6947, 0.005, 0.7797], ["O", 0.5001, 0.1968, 0.7096], ["Zn", 0.1672, 0.9885, 0.6305], ["Zn", 0.8671, 0.1339, 0.7602], ["O", 0.0322, 0.8613, 0.659], ["Zn", 0.2991, 0.7428, 0.8027], ["Zn", 0.4647, 0.0686, 0.6806], ["O", 0.9551, 0.3685, 0.9191], ["O", 0.4462, 0.1642, 0.9165], ["O", 0.4996, 0.0002, 0.963], ["O", 0.6666, 0.3305, 0.9616], ["Zn", 0.062, 0.5246, 0.6846], ["O", 0.1369, 0.9142, 0.871], ["O", 0.5071, 0.5162, 0.6148], ["Zn", 0.824, 0.8258, 0.9436], ["Zn", 0.4962, 0.3213, 0.9455], ["Ti", 0.3532, 0.0014, 0.9459], ["O", 0.1894, 0.8573, 0.9625], ["O", 0.3306, 0.9843, 0.6525], ["Zn", 0.6713, 0.0093, 0.6347], ["Ti", 0.0241, 0.7037, 0.7852], ["Zn", 0.6621, 0.0054, 0.9441], ["O", 0.0564, 0.2354, 0.7143], ["O", 0.9961, 0.9932, 0.6135], ["Zn", 0.9963, 0.6512, 0.6309], ["O", 0.8536, 0.8929, 0.7127], ["O", 0.2125, 0.5751, 0.9061], ["Ti", 0.1754, 0.2057, 0.7418], ["Ti", 0.8945, 0.1705, 0.6929], ["O", 0.1477, 0.3288, 0.9621], ["O", 0.342, 0.1497, 0.9636], ["Zn", 0.9379, 0.8971, 0.7469], ["O", 0.0051, 0.6562, 0.7016], ["Zn", 0.5862, 0.1068, 0.7906], ["O", 0.4964, 0.3514, 0.6582], ["O", 0.3479, 0.3648, 0.7079], ["Zn", 0.0801, 0.4322, 0.843], ["O", 0.8308, 0.6586, 0.6144], ["O", 0.0699, 0.5833, 0.7658], ["O", 0.476, 0.0801, 0.8643], ["O", 0.7171, 0.2515, 0.8183], ["O", 0.5045, 0.9908, 0.6135], ["Zn", 0.3576, 0.5402, 0.6931], ["Zn", 0.1717, 0.5023, 0.632], ["O", 0.76, 0.3405, 0.875], ["Zn", 0.7815, 0.1845, 0.8473], ["O", 0.572, 0.8192, 0.7214], ["Zn", 0.5293, 0.8682, 0.7569], ["Zn", 0.5013, 0.3202, 0.7658], ["O", 0.8599, 0.5513, 0.8044], ["Zn", 0.7322, 0.6304, 0.7938], ["Zn", 0.1849, 0.2763, 0.6824], ["O", 0.1623, 0.3273, 0.6127], ["O", 0.9812, 0.4703, 0.6152], ["Zn", 0.0006, 0.1618, 0.6286], ["Zn", 0.3107, 0.0318, 0.8876], ["Zn", 0.8253, 0.621, 0.6879], ["Ti", 0.0044, 0.1656, 0.9474], ["O", 0.1458, 0.773, 0.8128], ["O", 0.8345, 0.1757, 0.6167], ["O", 0.3372, 0.7776, 0.8617], ["O", 0.6359, 0.7187, 0.8097], ["O", 0.493, 0.7186, 0.6731], ["O", 0.0111, 0.5543, 0.855], ["Zn", 0.496, 0.6568, 0.9447], ["O", 0.8174, 0.8426, 0.9045], ["Zn", 0.1274, 0.754, 0.8542]]}, "definitions": "The barrier for holes is the channel's valence edge less the insulator's, and that for electrons is the insulator's conduction edge less the channel's. By our own rule, the glass's valence edge passes over one filled level for every 20 anions, which in oxides usually puts it 0.2 to 0.7 eV under the highest, and with nitrogen can put it further. Its conduction edge passes over up to as many empty levels that are spread over fewer than ten atoms.", "run_times": ["r²SCAN and HSE06 on the channel's crystal (4 atoms): 11 s on 16 vCPUs (Intel Xeon).", "melt, quench and vibrations of the glass with PET-MAD, 6 runs (132 atoms): 2,173 to 2,420 s each on 4 vCPUs (AMD EPYC).", "r²SCAN relaxation of the glass in the DFT code, 6 runs (132 atoms): 250 to 1,624 s each on 16 vCPUs (AMD EPYC, Intel Xeon).", "levels of the glass in the DFT code, once with HSE06 and twice with dielectric-dependent PBE0, 6 runs (132 atoms): 538 to 2,288 s each on 16 vCPUs (AMD EPYC, Intel Xeon).", "melt and quench of the insulator on the channel with PET-MAD, 10 runs (309 atoms): 741 to 1,540 s each on 16 vCPUs (AMD EPYC, Intel Xeon).", "r²SCAN relaxation of the stack in the DFT code, 10 runs (399 atoms): 475 to 1,483 s each on 16 vCPUs (AMD EPYC, Intel Xeon)."]}